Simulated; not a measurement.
{"formula": "CoRh4CuGa2", "space_group": "P4/mmm", "property": "magnetic ground state among collinear orders", "method": {"name": "r²SCAN", "program": "dft", "known_error": "On metals of V to Ni other than oxides and halides in our tests, it told rightly whether a magnet has a net moment or is an antiferromagnet in 82 of 96, made strong magnets' net moments 14% too large on average, and gave moments to 13 of 22 that have no magnetic order. Its competing phases and elements may have used any of our builds. Put on one zero, their energies agreed within 0.13 meV per atom in nine of ten, but about one magnetic run in fifty ended in another state."}, "notes": ["The moments are spins alone, and a site's is that within a sphere whose radius is about 0.4 of its atom's shortest bond.", "Moments that are too large can reverse the polarisation's sign, as they do in iron.", "r²SCAN puts the magnetic metals Cr, Fe and Co too low in energy beside many of their compounds, so one that has been made can seem unstable, most of all where that element is among its competing phases.", "In our tests r²SCAN made most magnetic metals' net moments too large, a few by over half. A weak moment can be several times too large, and even a large one may not be real."], "caution": "Some of these results are doubtful; see the notes after them.", "structure": {"cell": {"a": 4.217, "c": 5.903}, "sites": [["Co", "1a", 0, 0, 0], ["Rh", "4i", 0, 0.5, 0.2489], ["Cu", "1d", 0.5, 0.5, 0.5], ["Ga", "1b", 0, 0, 0.5], ["Ga", "1c", 0.5, 0.5, 0]], "relaxed_in": "r²SCAN", "starting_structure": "a calculated one from the Open Quantum Materials Database"}, "values": {"magnetic_order": "ferromagnetic", "kind_of_order_is_decided_in_this_method": true, "net_moment_μB_per_formula_unit": 3.67, "magnetisation_T": 0.41, "site_moments_μB": {"Co": 2.32, "Rh": 0.37, "Cu": 0.04}, "spin_polarisation_at_fermi_level_percent": -17, "list_of_orders": [{"order": "parallel spins", "energy_meV_per_magnetic_atom": 0}, {"order": "spins opposed in none of the Co–Co pairs at 4.22 Å and half at 5.90 Å", "energy_meV_per_magnetic_atom": 39}, {"order": "spins opposed in none of the Co–Co pairs at 4.22 Å and all at 5.90 Å", "energy_meV_per_magnetic_atom": 41}, {"order": "spins opposed in all of the Co–Co pairs at 4.22 Å and all at 5.90 Å", "energy_meV_per_magnetic_atom": 66}]}, "ground_state": {"method": "r²SCAN", "program": "dft", "energy_above_hull_meV_per_atom": 27}, "notes_on_the_results": {"notes": ["By their coarse meshes of k-points, the list's energies can be several meV off.", "The polarisation is averaged over about 0.1 eV, and is negative since it favours the minority spin.", "This is the lowest state found from nine collinear starts. The list's distances and energies, per Co, are from rougher runs with fewer k-points, on the structure relaxed from parallel spins. With the two compared states relaxed and with the full k-points, the best other state (spins opposed in none of the pairs at 4.22 Å and all at 5.90 Å) lies 39 meV per Co higher. The list leaves out further states, from +71 up."]}}